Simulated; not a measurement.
{"formula": "SnGe3Te4", "space_group": "R3m", "property": "Mössbauer parameters", "of": {"nucleus": "119Sn"}, "method": {"name": "r²SCAN+rVV10", "program": "dft", "known_error": "In our tests its isomer shifts missed 27 measured ones by 0.12 mm/s on average, and its splittings were typically a quarter off, and too large for tin(II)."}, "notes": ["The parameters are for atoms at rest. Velocities are for the γ ray of 23.87 keV. The splitting has the sign of eQVzz, for the excited level's tabulated quadrupole moment Q of −132 mb (Stone, IAEA, INDC(NDS)-0833, 2021).", "The isomer shift is against CaSnO₃ or SnO₂, from the density at the nucleus by a straight line that is fitted to the measured shifts of 27 sites. How well it ranks similar crystals hasn't been tested.", "Spin–orbit coupling is left out, which can move the gradients at and beside Sn and Te. In our tests it moved some heavy elements' by next to nothing, and Bi's in Bi₂Se₃ by over half.", "The remaining notes are on the crystal's structure and ground state.", "The ground state's two gaps alone don't show whether spin–orbit coupling has inverted the bands."], "caution": "The crystal's structure or ground state is in some doubt; see the notes after the results.", "structure": {"cell": {"a": 8.494, "c": 11.069}, "sites": [["Sn", "3a", 0, 0, 0], ["Ge", "9b", 0.1666, 0.8334, 0.315], ["Te", "3a", 0, 0, 0.5189], ["Te", "9b", 0.1694, 0.8306, 0.8517]], "relaxed_in": "r²SCAN+rVV10", "starting_structure": "an ordered model of a disordered alloy, made by putting other elements into a structure from the Materials Project or the Crystallography Open Database and relaxing it with the learned potential PET-OMat"}, "values": {"sites": {"Sn": {"isomer_shift_mm_per_s": 3.34, "quadrupole_splitting_mm_per_s": 0.1, "Vzz_1e21_V_per_m2": -1.2, "asymmetry": 0, "Vzz_axis": "along c"}}}, "ground_state": {"method": "r²SCAN+rVV10", "program": "dft", "energy_above_hull_meV_per_atom": 38, "magnetic_order": "none"}, "notes_on_the_results": {"notes": ["By Löwdin's projections, Sn's valence shell holds 1.82 s and 2.07 p electrons, of which the p orbital along the axis of Vzz holds 0.71 electrons, and the two across it 0.68 each on average. These counts move charge from anions to cations, so they compare only between sites with like neighbours, and to about 0.03 electron. In our tests an imbalance of under 0.2 electron followed the gradient poorly. In a few test crystals an s electron was worth about +3.6 mm/s of shift, and a p electron −0.4.", "The remaining notes are on the crystal's structure and ground state.", "In r²SCAN+rVV10, a gap as narrow as this crystal's is often half the real one, or less."]}, "run_times": {"this_property": ["r²SCAN+rVV10 single point with electric field gradients (8 atoms, 500 k-points): 21 s on 4 vCPUs (AMD EPYC).", "r²SCAN+rVV10 single point (8 atoms, 500 k-points): 36 s on 4 vCPUs (AMD EPYC).", "Together these used 3.8 vCPU-minutes."]}}